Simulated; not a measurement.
{"formula": "Sr2Pd3InSn4", "space_group": "P-4m2", "property": "optical response and colour of a metal", "method": {"name": "r²SCAN", "program": "dft", "known_error": "In our tests on 21 metals, its reflectance near 633 nm missed the measured one by 4 percentage points in the median, but by 19 to 28 in copper, TiN and AuAl₂, and in an earlier test by 38 in VN."}, "notes": ["The spectrum is that of independent particles, without local fields or spin–orbit coupling. The free electrons' damping isn't calculated, but taken as 0.1 eV. The transitions between bands are smeared by 0.1 eV, and their lifetimes, which would smooth peaks and dips, are left out.", "A reflectance is a flat surface's at normal incidence, and the colour is that of its mirror reflection in daylight. They and ε are means over polarisations. The film is free-standing and has that mean ε, and the sunlight is AM1.5G. The sphere is far smaller than the wavelength, and a value for a range is a mean over photon energy.", "The lowest plasmon is taken as the first energy at which ε₁ rises through zero with an ε₂ under 2, or under 5 if that zero is sharp. The strongest peak of energy loss can lie far higher. Over 8 eV ε₁ often grazes zero, so the plasmon can be many eV wide, and another zero could have counted. Its energy hasn't been tested against measurement."], "structure": {"cell": {"a": 4.581, "c": 11.554}, "sites": [["Sr", "2g", 0, 0.5, 0.2557], ["Pd", "1a", 0, 0, 0], ["Pd", "2g", 0, 0.5, 0.625], ["In", "1b", 0.5, 0.5, 0], ["Sn", "1c", 0.5, 0.5, 0.5], ["Sn", "1d", 0, 0, 0.5], ["Sn", "2g", 0, 0.5, 0.854]], "relaxed_in": "r²SCAN", "starting_structure": "a calculated one from the Alexandria database"}, "values": {"unscreened_plasma_energy_of_free_electrons_eV": 4.71, "least_unscreened_plasma_energy_over_polarisations_eV": 3.69, "polarisation_of_plasmon_and_onset": "across c", "lowest_plasmon_eV": 11.96, "interband_onset_eV": null, "reflectance_percent": {"450 nm": 45, "550 nm": 49, "633 nm": 55, "650 nm": 55}, "permittivity_at_633_nm": {"ε1": -4.6, "ε2": 13}, "interband_ε2": {"0.5 eV": 78, "0.75 eV": 40, "1 eV": 24, "1.25 eV": 17, "1.5 eV": 14, "2 eV": 12, "3 eV": 8.9, "5 eV": 6.0}, "plasmonic_quality_−ε1/ε2_at_633_nm": 0.35, "colour_CIELAB": {"L*": 76, "a*": 3, "b*": 5, "C*": 6}, "sunlight_absorbed_by_an_opaque_piece_percent": 40, "daylight_through_a_10_nm_film_percent": 37, "width_of_hyperbolic_range_eV": 0.0, "absorption_of_a_small_sphere_in_water_um2_per_um3": {"400 to 700 nm": 24, "700 to 1350 nm": 7.4}, "mean_interband_ε2_from_800_to_2500_nm": 31}, "ground_state": {"method": "r²SCAN", "program": "dft", "energy_above_hull_meV_per_atom": 26, "magnetic_order": "none"}, "notes_on_the_results": {"notes": ["The free electrons' plasma energy is 4.71 eV (5.1 across c and 3.7 along c). The plasmon is given for light polarised across c, where the crystal conducts best. That polarisation's ε₁ first rises through zero at 4.06 eV, but with an ε₂ of 7.4 that is too damped to count as a plasmon. The lowest zero that is sharp, or has little loss, is the plasmon at 11.96 eV.", "For light polarised across c, the ε₂ of the transitions between bands is already over 1 at 0.3 eV, the lowest energy that is looked at, so no onset is given. A clear window, in which it stays under 1 just above the plasmon, is looked for only where the plasmon lies under 5 eV.", "At 633 nm, depending on the polarisation, it reflects 57% across c and 51% along c, a contrast of 6 points.", "The absorption of a small sphere of it in water has no strong, clear peak between 0.5 and 5 eV, but rises to 79 μm² per μm³ by 5 eV. The sphere's plasmon needs ε₁ near −3.5 and a small ε₂.", "From 2.39 eV to 3.70 eV, ε₁ is negative for one polarisation and positive for another. But to count as hyperbolic it has to be larger in size than ε₂ in both, and no such range is 0.05 eV wide. Within that stretch it comes nearest at 2.76 eV, where ε is −3.3 + 9.6i across c and 3.6 + 9.2i along c."]}, "run_times": {"this_property": ["r²SCAN single point with independent-particle optics (10 atoms, 256 k-points, 128-point k-mesh for the optics, 167 bands, k·p interpolation between the k-points): 2.2 min on 4 vCPUs (AMD EPYC)."]}}